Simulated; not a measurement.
{"formula": "Sr2Pd3P3", "space_group": "Immm", "property": "plasma frequency and Fermi velocity", "method": {"name": "r²SCAN", "program": "The DFT code and BoltzTraP2 26.3.1", "known_error": "In our tests on 28 metals, its plasma frequencies missed the measured ones by 13% in the median and were mostly too high, most of all in the magnets Fe and FeSn, at 1.7 and 2.6 times the measured."}, "notes": ["BoltzTraP2 interpolated the bands from 2403 irreducible k-points. The sums over the Fermi surface are at 300 K, without spin–orbit coupling. The plasma frequency is Drude's, unscreened. All electrons are taken to have one mean free path λ, which isn't calculated. Correlations that make electrons heavier are left out.", "The remaining notes are on the crystal's structure and ground state.", "A measured crystal that otherwise matches it is reported with a distortion to a lower symmetry, which the calculated one lacks."], "structure": {"cell": {"a": 4.201, "b": 4.242, "c": 34.35}, "sites": [["Sr", "4i", 0, 0, 0.1775], ["Sr", "4j", 0.5, 0, 0.0727], ["Pd", "2a", 0, 0, 0], ["Pd", "2c", 0.5, 0.5, 0], ["Pd", "4j", 0.5, 0, 0.2508], ["Pd", "4j", 0.5, 0, 0.3899], ["P", "4i", 0, 0, 0.2887], ["P", "4i", 0, 0, 0.3544], ["P", "4j", 0.5, 0, 0.46]], "relaxed_in": "r²SCAN", "starting_structure": "a calculated one from the Materials Project"}, "values": {"plasma_frequency_eV": 3.09, "rms_fermi_velocity_1e5_m_per_s": 5.22, "resistivity_times_mean_free_path_1e-16_ohm_m2": 28.2, "lowest_plasma_frequency_eV": 1.86, "highest_plasma_frequency_eV": 3.7, "resistivity_times_mean_free_path_along_best_axis_1e-16_ohm_m2": 21.0, "resistivity_times_mean_free_path_along_worst_axis_1e-16_ohm_m2": 67.5}, "ground_state": {"method": "r²SCAN", "program": "dft", "energy_above_hull_meV_per_atom": 0, "magnetic_order": "none"}, "notes_on_the_results": {"notes": ["The plasma frequency is 3.70 eV along a, 3.39 along b and 1.86 along c, with a root mean square of 3.09.", "The resistivity times λ is 21.0 × 10⁻¹⁶ Ω m² along a, 22.8 along b and 67.5 along c, with a harmonic mean of 28.2."]}, "run_times": {"this_property": ["r²SCAN single point with band energies, 11 runs (16 atoms, 160 k-points): from 17 s (bands at 57 k-points) to 52 s (bands at 801 k-points) on 16 vCPUs, summing to 6.3 min.", "BoltzTraP2, band interpolation and Boltzmann transport, 5 runs (16 atoms, 7 bands): from 4 s (57 irreducible k-points) to 34 s (2,403 irreducible k-points) on 4 vCPUs (AMD EPYC), summing to 52 s.", "Together these used 1.7 vCPU-hours."]}}